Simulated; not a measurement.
{"film": "amorphous Ga–Zn oxide (Ga:Zn = 1:2)", "defect": "none", "method": "Plane-wave PAW DFT in VASP 6.6.1, with the potentials In_d, Ga_d_GW, Zn, O and H, at 450 eV, in a periodic amorphous cell of about 72 metal atoms, made self-consistent at the one k-point (¼, ¼, ¼). Each run begins with a rough one in PBEsol, which in a charged cell gives a BRMIX warning, as it starts from neutral atoms. Every run is a single point at a structure that r²SCAN relaxed in our DFT code, in a cell that a learned potential had quenched. r²SCAN and LAK are meta-GGAs, and HSE06 is a screened hybrid. A quadrupole coupling, as NMR sees it, is C_Q = eQV_zz/h, where V_zz is the largest principal value in size of the electric field gradient at the nucleus, with the atoms at rest and no spin. η is that tensor's asymmetry, from 0 to 1, and near 1 the sign of C_Q means little. Q is 2.85783 for ²H, −25.58 for ¹⁷O, 772 for ¹¹⁵In, 107 for ⁷¹Ga and 122 for ⁶⁷Zn, in mb (Pyykkö, Mol. Phys. 116, 1328, 2018), the last good to 8%. The cores are frozen, so their polarisation is left out. Semicore r²SCAN frees the s and p shells under the metals' d shells, with their _sv_GW potentials at 520 eV. In, Ga and Zn count as bonded to O within 2.65, 2.35 and 2.5 Å, and to H within 2.45, 2.2 and 2.25, and H to O within 1.3.", "film's_making": "The film is modelled by 7 cubic, periodic and stoichiometric cells of 156 atoms, with no surface and no hydrogen of their own. A learned potential cooled each from a melt, at 30 K/ps from 1,900 to 700 K, at no pressure. Most compositions were cooled more slowly, but those like this one then tend to crystallise. 1 more of this film's cells was dropped for beginning to crystallise. r²SCAN relaxed the cells to zero pressure, though a cube keeps a shear stress of about 1 GPa, and aged them: it put a vacancy (neutral, and +2) or a proton at each O, or a hydride beside each metal atom, relaxed, undid that and relaxed again, and kept any form that was over 0.04 eV lower with no O–O or metal–metal bond. A wider search can still find lower ones. A sputtered or ALD film isn't made so, and its structure may differ.", "known_errors": "Against PySCF's r²SCAN with all electrons in 11 small molecules, the gradients at In, Ga and Zn were on average 10 to 12% too small with the usual potentials, and 2 to 4% with semicore ones, which free the next s and p shells. With either they were about 4% too small at O, and 3% too large at H. In four cells of amorphous InGaZnO₄, semicore potentials raised In's by 10%, Ga's by 9% and Zn's by 4%. No value here is corrected for that. In five defects' cells with the usual potentials, a cutoff of 600 eV or four k-points moved an element's in r²SCAN by under 1% on average. No larger cell was tried, and no second code has repeated a film.", "lab_check": "Against seven measured couplings of Zn, Ga and O in crystalline oxides and hydroxides, r²SCAN's median miss was 20%, which misses our bar of 15%, LAK's 20% and HSE06's 18%. r²SCAN's were 20 to 26% too small at three Ga, 43% at the one Zn, and up to 17% too large at three O. With semicore potentials, which we tried afterwards, its median miss was 18%. We found none at In or H, or in a film.", "series": "Quadrupole couplings: perfect cells of amorphous Ga–Zn oxide (Ga:Zn = 1:2)", "cell": {"name": "cell 7", "atoms": "Ga24 Zn48 O84", "side_Å": 12.62, "film's_density_g/cm³": 5.14}, "⁷¹Ga": {"columns": "the atom (and its neighbours), its shortest and longest bonds in Å, C_Q in MHz in r²SCAN, LAK, HSE06 and semicore r²SCAN, and η in r²SCAN", "rows": ["0 (4 O) 1.81 1.92 -17.7 -17.7 -18.5 -18.9 0.53", "1 (4 O) 1.82 1.86 10.9 10.9 11.4 12.0 0.59", "2 (4 O) 1.81 1.90 -17.5 -17.4 -18.2 -18.4 0.73", "3 (4 O) 1.83 2.05 26.8 27.4 27.8 28.7 0.32", "4 (4 O) 1.83 1.85 4.6 4.7 4.7 5.2 0.89", "5 (4 O) 1.80 1.86 14.0 13.9 14.6 15.1 0.12", "6 (4 O) 1.80 1.91 17.8 17.8 18.4 19.5 0.23", "7 (4 O) 1.85 1.89 -10.4 -10.5 -10.9 -11.8 0.94", "8 (4 O) 1.80 1.85 17.3 17.3 17.9 19.1 0.79", "9 (4 O) 1.82 1.86 8.9 9.0 9.5 10.0 0.58", "10 (4 O) 1.83 1.92 16.1 16.0 16.8 17.6 0.54", "11 (4 O) 1.83 1.95 -12.4 -12.4 -12.9 -13.8 0.96", "12 (4 O) 1.81 1.87 11.5 11.3 11.8 12.7 0.69", "13 (4 O) 1.81 1.88 -14.3 -14.3 -14.9 -15.5 0.37", "14 (4 O) 1.82 1.89 13.9 13.9 14.5 15.0 0.69", "15 (4 O) 1.84 1.92 14.4 14.6 14.8 15.2 0.60", "16 (4 O) 1.80 1.88 -8.3 -8.3 -8.7 -9.2 0.81", "17 (4 O) 1.80 1.87 14.7 14.6 15.1 16.1 0.67", "18 (4 O) 1.83 1.93 11.6 11.6 11.9 13.0 0.55", "19 (4 O) 1.82 1.89 19.8 19.7 20.6 21.8 0.80", "20 (4 O) 1.81 1.98 23.2 23.2 24.2 25.1 0.48", "21 (5 O) 1.81 2.21 24.1 24.5 25.0 25.1 0.22", "22 (4 O) 1.85 1.88 11.3 11.2 11.6 12.4 0.60", "23 (4 O) 1.83 1.87 -7.2 -7.2 -7.5 -8.2 0.24"], "mean_size_of_C_Q_MHz": {"all": {"r²SCAN": 14.5, "LAK": 14.6, "HSE06": 15.1, "semicore r²SCAN": 15.8}, "the 23 with 4 O": {"r²SCAN": 14.1, "LAK": 14.1, "HSE06": 14.7, "semicore r²SCAN": 15.4}}}, "⁶⁷Zn": {"columns": "the atom (and its neighbours), its shortest and longest bonds in Å, C_Q in MHz in r²SCAN, LAK, HSE06 and semicore r²SCAN, and η in r²SCAN", "rows": ["24 (4 O) 1.92 2.00 27.1 27.6 27.4 28.7 0.33", "25 (4 O) 1.89 2.02 -19.3 -19.5 -20.3 -20.0 0.68", "26 (4 O) 1.90 2.00 14.6 14.9 15.1 15.3 0.21", "27 (4 O) 1.93 2.07 15.4 15.7 15.8 15.8 0.66", "28 (4 O) 1.91 2.13 17.8 18.1 18.4 18.0 0.27", "29 (4 O) 2.00 2.05 -18.5 -18.8 -19.2 -19.8 0.14", "30 (4 O) 1.90 2.09 36.6 37.2 36.8 38.8 0.17", "31 (4 O) 1.84 2.24 42.8 43.3 43.5 42.6 0.52", "32 (4 O) 1.93 2.09 -16.8 -17.2 -17.5 -17.3 0.48", "33 (3 O) 1.87 1.92 51.0 52.2 51.8 52.2 0.11", "34 (4 O) 1.89 2.12 21.1 21.4 21.5 20.6 0.61", "35 (4 O) 1.94 2.11 30.6 31.2 31.0 32.2 0.39", "36 (4 O) 1.88 2.10 21.3 21.6 22.1 21.6 0.66", "37 (4 O) 1.95 2.08 14.5 14.8 15.1 -14.8 0.95", "38 (4 O) 1.90 2.13 25.9 26.2 26.3 26.6 0.54", "39 (4 O) 1.87 2.08 -29.9 -30.2 -31.4 -31.5 0.81", "40 (4 O) 1.91 2.12 25.5 26.0 26.1 26.1 0.81", "41 (4 O) 1.89 2.05 20.7 21.1 21.1 20.9 0.46", "42 (4 O) 1.84 2.14 26.4 26.8 27.1 27.1 0.98", "43 (4 O) 1.94 2.02 -13.7 -13.9 -14.5 -15.3 0.46", "44 (4 O) 1.90 2.10 19.1 19.4 -20.0 -19.4 1.00", "45 (4 O) 1.91 2.03 20.8 21.2 21.1 21.6 0.91", "46 (4 O) 1.94 2.02 25.6 26.1 26.0 27.1 0.34", "47 (4 O) 1.93 2.09 16.2 16.4 16.6 17.0 0.85", "48 (4 O) 1.89 2.00 -9.4 -9.5 -9.9 -9.8 0.34", "49 (4 O) 1.97 2.10 44.8 45.7 44.9 46.6 0.35", "50 (4 O) 1.87 2.14 -23.9 -24.1 -24.9 24.9 0.99", "51 (4 O) 1.93 1.96 8.5 8.8 8.8 8.6 0.21", "52 (4 O) 1.90 2.15 -23.0 -23.4 -23.9 -24.4 0.75", "53 (4 O) 1.88 2.10 31.6 32.0 32.1 32.5 0.82", "54 (4 O) 1.90 2.08 -15.6 -15.8 -16.0 -16.5 0.93", "55 (4 O) 1.84 2.01 21.0 21.2 21.3 21.3 0.84", "56 (4 O) 1.92 2.02 22.6 23.0 23.1 23.1 0.83", "57 (4 O) 1.92 2.10 18.5 18.8 19.0 19.2 0.94", "58 (4 O) 1.85 2.08 29.7 30.0 30.3 30.3 0.78", "59 (4 O) 1.89 2.15 27.1 27.7 27.8 28.2 0.73", "60 (5 O) 1.96 2.42 -13.9 -14.3 -14.6 -14.4 0.80", "61 (4 O) 1.94 2.13 32.5 33.0 33.1 33.9 0.64", "62 (4 O) 1.91 2.12 -24.3 -24.7 -25.1 -25.4 0.85", "63 (3 O) 1.84 2.01 53.1 53.8 53.6 54.6 0.50", "64 (4 O) 1.96 2.07 20.4 20.8 20.7 21.7 0.68", "65 (4 O) 1.87 2.25 41.0 41.6 41.5 41.8 0.19", "66 (4 O) 1.92 2.01 -14.9 15.2 -15.5 -16.3 0.99", "67 (4 O) 1.95 2.04 20.1 20.3 20.2 21.9 0.42", "68 (4 O) 1.87 2.07 20.1 20.1 20.9 20.3 0.96", "69 (4 O) 1.94 2.05 -16.5 -16.7 -17.2 -18.6 0.23", "70 (4 O) 1.89 2.02 26.3 26.7 26.7 26.3 0.69", "71 (4 O) 1.93 2.02 -14.4 -14.4 -15.1 -14.9 0.20"], "mean_size_of_C_Q_MHz": {"all": {"r²SCAN": 23.8, "LAK": 24.2, "HSE06": 24.4, "semicore r²SCAN": 24.7}, "the 45 with 4 O": {"r²SCAN": 22.8, "LAK": 23.2, "HSE06": 23.4, "semicore r²SCAN": 23.7}}}, "¹⁷O": {"columns": "the atom (and its neighbours), its shortest and longest bonds in Å, C_Q in MHz in r²SCAN, LAK, HSE06 and semicore r²SCAN, and η in r²SCAN", "rows": ["72 (GaZn2) 1.83 2.00 3.27 3.00 3.43 3.28 0.80", "73 (GaZn3) 1.88 2.42 3.85 3.57 4.00 3.84 0.95", "74 (Ga2Zn) 1.84 1.94 5.06 4.58 5.33 5.07 0.41", "75 (Ga2Zn) 1.83 1.95 4.15 3.82 4.35 4.16 0.67", "76 (GaZn3) 1.87 2.13 3.64 3.50 3.72 3.63 0.39", "77 (GaZn2) 1.84 1.96 -5.25 -5.00 -5.44 -5.26 0.79", "78 (GaZn2) 1.82 1.98 4.87 4.51 5.03 4.87 0.91", "79 (GaZn2) 1.81 1.93 4.91 4.52 5.11 4.91 0.29", "80 (Ga2Zn) 1.80 1.85 5.04 4.68 5.23 5.06 0.21", "81 (Ga2Zn) 1.80 1.96 5.36 4.91 5.59 5.37 0.64", "82 (GaZn2) 1.82 2.00 2.39 2.20 2.49 2.39 0.72", "83 (GaZn3) 1.91 2.12 -3.54 -3.37 -3.68 -3.55 0.35", "84 (Ga2Zn) 1.85 1.99 5.70 5.38 5.90 5.70 0.50", "85 (GaZn2) 1.85 2.00 4.32 4.03 4.47 4.32 0.50", "86 (GaZn2) 1.80 1.95 4.97 4.55 5.17 4.97 0.47", "87 (GaZn2) 1.81 1.92 4.37 4.06 4.51 4.38 0.29", "88 (GaZn3) 1.85 2.10 2.86 2.65 2.99 2.86 0.86", "89 (GaZn3) 1.93 2.07 -1.38 -1.39 -1.40 -1.37 0.37", "90 (GaZn3) 1.86 2.19 3.16 3.02 3.28 3.16 0.90", "91 (Ga2Zn) 1.85 1.95 6.01 5.56 6.20 6.03 0.13", "92 (GaZn3) 1.84 2.07 2.79 2.75 2.84 2.79 0.86", "93 (Zn4) 1.92 2.11 1.71 1.61 1.75 1.71 0.44", "94 (GaZn2) 1.88 1.94 -3.17 -3.11 3.31 -3.18 1.00", "95 (Ga2Zn2) 1.87 2.25 -3.98 -3.78 -4.16 -3.99 0.58", "96 (GaZn3) 1.91 2.05 -1.21 -1.10 -1.25 -1.21 0.78", "97 (GaZn2) 1.83 1.96 4.76 4.40 4.97 4.77 0.38", "98 (GaZn2) 1.81 1.90 5.12 4.88 5.28 5.12 0.29", "99 (Zn4) 1.92 1.99 1.70 1.63 1.70 1.70 0.42", "100 (Ga2Zn2) 1.88 2.15 3.71 3.49 3.86 3.71 0.89", "101 (GaZn3) 1.84 2.09 3.44 3.31 3.53 3.44 0.81", "102 (GaZn2) 1.83 1.85 5.44 5.03 5.65 5.46 0.32", "103 (Ga2Zn2) 1.89 2.21 -3.05 -3.06 -3.15 -3.06 0.18", "104 (Ga2Zn) 1.84 1.98 4.68 4.25 4.92 4.70 0.42", "105 (GaZn2) 1.85 1.94 5.27 4.82 5.45 5.27 0.42", "106 (GaZn2) 1.84 1.89 4.54 4.12 4.75 4.57 0.78", "107 (GaZn3) 1.85 2.10 -2.06 -2.00 -2.19 -2.06 0.91", "108 (GaZn2) 1.80 1.97 4.13 3.84 4.27 4.13 0.26", "109 (GaZn2) 1.83 1.99 3.84 3.60 3.97 3.84 0.77", "110 (GaZn3) 1.84 2.14 3.82 3.58 3.90 3.81 0.92", "111 (GaZn2) 1.85 1.93 4.81 4.52 4.93 4.80 0.54", "112 (GaZn2) 1.86 1.94 4.98 4.65 5.12 4.98 0.15", "113 (Ga3) 1.84 1.92 5.73 5.26 5.94 5.75 0.48", "114 (Zn4) 1.94 2.05 -2.98 -2.88 -3.02 -2.97 0.90", "115 (Zn4) 1.91 2.03 -2.35 -2.22 -2.44 -2.34 0.68", "116 (Ga2Zn) 1.82 2.02 5.39 4.97 5.57 5.39 0.51", "117 (Ga2Zn) 1.84 1.95 4.52 4.19 4.66 4.53 0.46", "118 (GaZn3) 1.89 2.09 -2.08 -1.92 -2.22 -2.08 0.83", "119 (Zn4) 1.95 2.01 1.72 1.66 1.74 1.72 0.51", "120 (Zn3) 1.87 1.91 3.68 3.35 3.90 3.68 0.15", "121 (GaZn2) 1.81 1.93 3.67 3.31 3.82 3.68 0.35", "122 (Ga2Zn2) 1.89 2.15 4.37 4.19 4.48 4.37 0.62", "123 (Ga2Zn) 1.84 2.02 4.62 4.28 4.82 4.64 0.83", "124 (GaZn3) 1.87 2.10 -2.65 -2.52 -2.79 -2.67 0.51", "125 (Zn4) 1.94 1.99 1.28 1.09 1.41 1.28 0.64", "126 (Ga2Zn) 1.81 1.89 5.07 4.61 5.31 5.09 0.55", "127 (GaZn3) 1.86 2.12 -2.75 -2.68 -2.85 -2.77 0.51", "128 (GaZn2) 1.80 1.94 -3.61 -3.39 -3.77 -3.61 0.89", "129 (Zn4) 1.96 2.03 5.23 4.93 5.36 5.21 0.50", "130 (GaZn3) 1.88 2.10 -2.32 -2.25 -2.43 -2.33 0.86", "131 (GaZn2) 1.81 1.90 4.88 4.49 5.07 4.89 0.39", "132 (Ga2Zn) 1.85 1.96 5.25 4.88 5.45 5.26 0.29", "133 (Zn3) 1.85 1.89 3.88 3.63 4.01 3.89 0.29", "134 (Ga2Zn) 1.82 1.91 5.27 4.82 5.52 5.29 0.59", "135 (Ga2Zn) 1.86 2.01 6.18 5.72 6.39 6.20 0.20", "136 (GaZn2) 1.83 1.96 -3.75 -3.55 -3.93 -3.77 0.96", "137 (Zn4) 1.92 2.04 3.18 3.10 3.25 3.17 0.39", "138 (GaZn2) 1.82 1.92 5.69 5.24 5.87 5.69 0.24", "139 (GaZn2) 1.83 1.94 5.49 5.27 5.61 5.49 0.37", "140 (GaZn2) 1.82 1.93 5.05 4.70 5.22 5.05 0.37", "141 (GaZn2) 1.84 2.01 -3.80 -3.62 -3.98 -3.81 0.55", "142 (Ga2Zn2) 1.92 2.07 -2.66 -2.57 -2.77 -2.67 0.74", "143 (Zn4) 1.90 1.98 1.87 1.83 1.88 1.87 0.65", "144 (GaZn3) 1.88 2.07 -2.45 -2.42 -2.53 -2.46 0.74", "145 (Ga2Zn2) 1.87 2.10 -2.68 -2.52 -2.83 -2.70 0.83", "146 (GaZn3) 1.92 2.01 1.94 1.91 1.97 1.94 0.80", "147 (GaZn3) 1.85 2.10 -3.51 -3.38 -3.63 -3.52 0.44", "148 (GaZn2) 1.87 2.06 -3.09 -2.91 -3.24 -3.10 0.71", "149 (Zn3) 1.90 1.93 4.36 4.03 4.51 4.35 0.62", "150 (Ga2Zn) 1.89 2.07 4.31 4.16 4.45 4.32 0.70", "151 (Ga2Zn) 1.81 2.08 -4.81 -4.45 -5.05 -4.83 0.98", "152 (Ga2Zn2) 1.91 2.24 -3.73 -3.59 -3.86 -3.73 0.91", "153 (GaZn3) 1.87 2.13 -3.15 -3.01 -3.29 -3.16 0.73", "154 (GaZn3) 1.88 2.13 3.38 3.25 3.44 3.38 0.20", "155 (GaZn2) 1.84 1.95 4.16 3.91 4.29 4.16 0.80"], "mean_size_of_C_Q_MHz": {"all": {"r²SCAN": 3.87, "LAK": 3.63, "HSE06": 4.01, "semicore r²SCAN": 3.87}, "the 48 with 3 metals": {"r²SCAN": 4.64, "LAK": 4.31, "HSE06": 4.82, "semicore r²SCAN": 4.65}, "the 36 with 4 metals": {"r²SCAN": 2.84, "LAK": 2.71, "HSE06": 2.93, "semicore r²SCAN": 2.84}}}, "run_times": ["r²SCAN ground state, with core levels and field gradients, in VASP (156 atoms): 470 s on 16 vCPUs (AMD EPYC).", "LAK ground state, with core levels and field gradients, in VASP (156 atoms): 529 s on 16 vCPUs (AMD EPYC).", "HSE06 ground state, with core levels and field gradients, in VASP (156 atoms): 2,957 s on 16 vCPUs (Intel Xeon).", "semicore r²SCAN ground state, with core levels and field gradients, in VASP (156 atoms): 3,070 s on 16 vCPUs (AMD EPYC)."]}